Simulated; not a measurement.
{"formula": "As2P", "space_group": "C2/m", "property": "refractive index and optical absorption", "method": {"name": "r²SCAN+rVV10 by independent particles, moved to HSE06's gap, without excitons, local fields, phonons or spin–orbit coupling", "program": "dft", "known_error": "In our tests on 54 crystals with direct gaps over 1.2 eV, it missed the refractive index measured below the gap by 3% on average, while Abbe numbers were about a quarter too high, and absorption near the edge was often only half the measured."}, "notes": ["Local fields would lower the index and the absorption most for light polarised perpendicular to its layers. In our tests on four layered semiconductors, that index less the one within the layers was 0.2 to 0.6 too high, so a large birefringence may be half the real one, and a small one many times too small or of the wrong sign.", "The onsets share the error of HSE06's gap. In our tests on 150 semiconductors to which it gave 1 to 4 eV, HSE06 missed the measured gap by 0.3 eV on average, and was up to about 1 eV too narrow in ionic ones.", "Coordinates of k are in the reciprocal axes of the conventional cell.", "The remaining notes are on the crystal's structure and ground state.", "The gap in r²SCAN+rVV10 is typically 20 to 30% too narrow, by our tests."], "caution": "Some of these results are doubtful; see the notes after them.", "values": {"refractive_index_at_long_wavelengths": 3.2, "electronic_permittivity": 10.2, "refractive_index_at_589_nm": 3.85, "refractive_index_at_589_nm_by_polarisation": {"at 14° from c": 3.59, "along b": 3.81, "at 42° from a": 4.15}, "birefringence_at_long_wavelengths": 0.325, "birefringence_at_589_nm": 0.557, "abbe_number": null, "onset_of_direct_absorption_at_1_per_μm_eV": 1.86, "onset_above_band_gap_eV": 0.39, "onset_of_direct_absorption_at_10_per_μm_eV": 2.43, "direct_absorption_at_589_nm_per_μm": 5.9, "efficiency_of_an_ideal_solar_cell_0.5_μm_thick_by_direct_absorption_percent": 20.1}, "structure": {"cell": {"a": 13.554, "b": 3.495, "c": 7.327, "beta": 117.38}, "sites": [["As", "4i", 0.0669, 0, 0.4279], ["As", "4i", 0.3224, 0, 0.0627], ["P", "4i", 0.3149, 0, 0.3777]], "relaxed_in": "r²SCAN+rVV10", "starting_structure": "a calculated one from the Alexandria database"}, "ground_state": {"method": "r²SCAN+rVV10", "program": "dft", "energy_above_hull_meV_per_atom": 68, "magnetic_order": "none"}, "notes_on_the_results": {"notes": ["Every transition is moved up by 0.39 eV, which makes the least direct gap 1.60 eV, as in HSE06. The band gap in HSE06 is 1.48 eV, and without phonons nothing is absorbed between the two.", "The transition across r²SCAN+rVV10's least direct gap, at the zone-boundary point k = (0, 0, 0.5), is forbidden or nearly so: its Kane energy 2|p|²/m is under 0.01 eV. The first transition at that point whose mean Kane energy is 1 eV or more lies 0.30 eV higher.", "Some polarisation reaches 1 per μm at 1.82 eV, and at 2.35 eV all of them do, a spread of 0.53 eV. The first polarisation lies at 47° from a and the last along b, 90° apart.", "Up to 9 eV, the mean ε₂, smoothed, has a peak of 16 at 4.2 eV.", "Light of 589 nm lies above the direct gap, so the index there is the real part of a complex one, which we haven't tested and which can change fast with the wavelength. The mean index rises by 0.3979 from 656 to 486 nm, for an Abbe number of 7.2, which doesn't count, since the crystal absorbs at or near those wavelengths.", "Sunlight (AM1.5G) offers 29.8 mA/cm² above the band gap of 1.48 eV, of which a film 500 nm thick on a mirror, with no reflection at its front, absorbs 18.7 by direct transitions. With only the radiative loss of a perfect absorber with that gap, a film's efficiency would be 20.1%.", "The remaining notes are on the crystal's structure and ground state.", "Another structure of this formula, one from Alexandria in space group Cm, lies 26 meV per atom below the crystal."]}, "run_times": {"this_property": ["HSE06 single point with band energies (6 atoms, 108 k-points, bands at 4 k-points): 14 s on 16 vCPUs (AMD EPYC).", "r²SCAN+rVV10 single point with independent-particle optics, 2 runs (6 atoms, 108 k-points): 13 s (1 k-point for the optics, 10 empty bands) and 4.2 min (29 empty bands) on 4 vCPUs (AMD EPYC).", "Together these used 21 vCPU-minutes."]}}